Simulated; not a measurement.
{"formula": "CoPd2", "space_group": "C2/m", "property": "magnetocrystalline anisotropy and orbital moments", "method": {"name": "r²SCAN with spin–orbit coupling, in the projected form, by second variation, summed by tetrahedra", "program": "dft", "known_error": "On 20 ferromagnetic metals in our tests, given their measured structures and orders, it had the measured easy direction for 16 and the anisotropy constant within a factor of two for 10, but another order can reverse its sign. r²SCAN has no unique form for spins that can tilt. On 60 random magnets with small cells, in the DFT code but with smearing, older PAW data and coarser k-meshes, the spin–orbit part in its multicollinear form, which we trust less, differed from the projected form's by a median of 21%, and had the other sign for 6. In the projected form, second variation came within 10% of self-consistent runs for 56 of the 58 of those that had both."}, "notes": ["The anisotropy field is 2K/M, the magnetic hardness is √(K/μ₀M²), and the bound on the energy product is for a coercivity as large as that field.", "The anisotropy is for 0 K, and includes the dipolar energy. We haven't tested the orbital moments against measurements.", "An element's sites are numbered as they come in the structure.", "The remaining notes are on the crystal's structure and ground state.", "r²SCAN puts the magnetic metals Cr, Fe and Co too low in energy beside many of their compounds, so one that has been made can seem unstable, most of all where that element is among its competing phases.", "r²SCAN can give a metal moments that are too large, or that the real one lacks, and can choose the wrong order."], "caution": "The crystal's structure or ground state is in some doubt; see the notes after the results.", "values": {"anisotropy_constant_MJ_per_m3": 0.34, "anisotropy_energy_meV_per_magnetic_atom": 0.087, "easy_axis": "[0.71 0 1]", "hard_axis": "b", "direction_is_clear_of_the_k_point_error": true, "anisotropy_field_T": 1.1, "magnetic_hardness_parameter": 0.85, "bound_on_the_energy_product_kJ_per_m3": 118, "spin_magnetisation_T": 0.77, "orbital_moments_μB": {"spins along [0.71 0 1]": {"Co": 0.083, "Pd1": 0.033, "Pd2": 0.034}, "spins along [−0.46 0 1]": {"Co": 0.078, "Pd1": 0.032, "Pd2": 0.037}}}, "structure": {"cell": {"a": 10.216, "b": 2.736, "c": 6.204, "beta": 106.54}, "sites": [["Co", "4i", 0.1592, 0, 0.0309], ["Pd", "4i", 0.1846, 0, 0.6347], ["Pd", "4i", 0.4736, 0, 0.741]], "relaxed_in": "r²SCAN", "starting_structure": "a calculated one from the Alexandria database"}, "ground_state": {"method": "r²SCAN", "program": "dft", "energy_above_hull_meV_per_atom": 30, "magnetic_order": "ferromagnetic"}, "notes_on_the_results": {"notes": ["Spin–orbit coupling is added to the collinear state by second variation. In r²SCAN the spin moments within atomic spheres are Co 2.27, Pd1 0.30, Pd2 0.30 μB.", "The easiest direction is [0.71 0 1]. Spins along [−0.46 0 1] cost 0.087 meV per magnetic atom more, and along b, the hardest, 0.365. The barrier between the first two is K = 0.337 MJ/m³, to within about 0.057 from the k-points and how they are summed.", "In meV per magnetic atom, the energy along [−0.46 0 1] less that along [0.71 0 1] is made of +0.094 from spin–orbit coupling in second variation with smearing, +0.005 from removing the smearing and −0.011 from the dipolar fields between the atoms (without a sample's shape). Half the change in each element's spin–orbit energy is Co +0.121, Pd −0.018. That splits what two elements cause together equally between them, and would add up to the first part if second order were exact.", "Orbital moments are means over a site's atoms, projected on orthogonalised (Löwdin) atomic orbitals, in second variation, and positive where parallel to the atom's spin.", "The dipolar part is summed over the spin density of the run without spin–orbit coupling. It leaves out each atom's field on itself, taking an atom to be all the points that lie nearest to it.", "In its projected form, r²SCAN sees the spin density only along the direction that is being tested, so a tilt of the spins away from that direction has no exchange field.", "The finest k-mesh has 12,960 points. The directions' energies are summed on it by tetrahedra, which have no smearing but converge more slowly with the k-mesh. The density, the spin and orbital moments and the elements' shares have a Gaussian smearing of 0.1 eV. The PAW data and the cutoff, of 561 eV, are the defaults of the DFT code.", "The remaining notes are on the crystal's structure and ground state.", "The crystal lies 30 meV per atom above another structure of this formula, one from Alexandria in space group I4/mmm."]}, "run_times": {"this_property": ["r²SCAN single point (6 atoms, 480 k-points, spin-polarised): 53 s on 4 vCPUs (Intel Xeon).", "NumPy and SciPy, dipolar sum over the spin density: 4 s on 4 vCPUs (Intel Xeon).", "r²SCAN single point with force-theorem magnetic anisotropy, continued from the converged state, 2 runs (6 atoms, 480 k-points, spin-polarised): 6.0 min (3,840-point k-mesh for the non-self-consistent bands) and 15 min (12,960-point k-mesh for the non-self-consistent bands) on 4 vCPUs (Intel Xeon).", "Together these used 89 vCPU-minutes."]}}